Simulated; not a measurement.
{"formula": "KTa(AsO4)2", "space_group": "C2/m", "property": "spin–orbit splittings at the band edges", "method": {"name": "r²SCAN with spin–orbit coupling", "program": "dft", "known_error": "In our tests on 11 semiconductors with no atom heavier than tellurium, r²SCAN's split-off energies were typically 5% under the measured ones (in Carrier and Wei, arXiv:cond-mat/0403409), while its gaps are usually too narrow, and its spin splittings have had only one test against measurement (Sakano et al., arXiv:1205.3005)."}, "notes": ["The bands, and so the gap, were made self-consistent with spin–orbit coupling, with no atom moved.", "The crystal has an inversion, which with time reversal keeps every level twofold, so no band's spins are split.", "Coordinates of k are in the reciprocal axes of the conventional cell.", "The remaining notes are on the crystal's structure and ground state.", "In a wide-gap oxide of Ti, V, Nb, Ta, Mo or W, the gap in r²SCAN is typically 0 to 15% below the measured edge of absorption, by our tests."], "values": {"r²SCAN_gap_without_the_coupling_eV": 3.45, "r²SCAN_gap_with_the_coupling_eV": 3.43, "valence_top_at": "zone-boundary point k = (1, 0, 0)", "conduction_bottom_at": "zone-boundary point k = (1, 0, −0.5)", "valence_spin_splitting_meV": 0, "valence_spin_splitting_coefficient_α_eV_Å": 0, "conduction_spin_splitting_meV": 0, "conduction_spin_splitting_coefficient_α_eV_Å": 0}, "structure": {"cell": {"a": 8.63, "b": 5.472, "c": 8.08, "beta": 93.88}, "sites": [["K", "2a", 0, 0, 0], ["Ta", "2c", 0, 0, 0.5], ["As", "4i", 0.3652, 0, 0.7134], ["O", "4i", 0.2227, 0, 0.5561], ["O", "4i", 0.3091, 0, 0.901], ["O", "8j", 0.0232, 0.2518, 0.3273]], "relaxed_in": "r²SCAN", "starting_structure": "a calculated one, made by putting other elements into a structure from the Materials Project or the Crystallography Open Database and relaxing it with the learned potential PET-OMat"}, "ground_state": {"method": "r²SCAN", "program": "dft", "energy_above_hull_meV_per_atom": 2, "magnetic_order": "none"}, "notes_on_the_results": {"notes": ["Without the coupling, neither edge is a threefold level that lies clear of the other bands, so no split-off energy is given."]}, "run_times": {"this_property": ["r²SCAN+SOC single point with band energies (12 atoms, 48 k-points, with a search for the band edges over many further k-points): 17 s on 16 vCPUs (Intel Xeon)."]}}